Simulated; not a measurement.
{"series": "Wurtzites with 8 Y on cation sites, in a cell of 48 formula units, as a film at -2% strain", "what_changes": "the host", "about": "These values are gathered from the members' own records, and the series may have further members that aren't given here. A pair of members is compared in the methods that have both. The methods disagree on it if two put it in opposite orders, each by more than any stated margin, and it's otherwise too close to tell if one is within that margin. Signs are counted likewise. A percentage is null where the mean size is within the margin. Agreement between methods doesn't show that they're right.", "quantities": [{"quantity": "the wurtzite phase's gap, in eV", "methods_and_checks": ["DFT, from structures that the learned potential PET-MAD proposed. Each semilocal functional has its own relaxations, and any other method is a single point on those of r²SCAN+rVV10. A film is a bulk cell, strained from its own composition's stress-free wurtzite phase. The gap counts a defect's level. The nearest checks against measurements follow. The HSE06 gap, against AlScN, AlBN, AlYN and ZnMgO films: 12% off on 13 values (mark 10%); the changes are 39% off; 7 of 8 go the right way. This missed our marks."], "members": [{"member": "AlN", "r²SCAN+rVV10": 3.93, "r²SCAN": 3.96, "PBEsol": 3.3, "LDA": 3.49, "HSE06": 4.7}, {"member": "GaN", "r²SCAN+rVV10": 2.37, "r²SCAN": 2.38, "PBEsol": 1.92, "LDA": 2.1, "HSE06": 3.27}, {"member": "Al0.75Sc0.25N", "r²SCAN+rVV10": 3.43, "r²SCAN": 3.46, "PBEsol": 2.98, "LDA": 2.97, "HSE06": 4.26}, {"member": "Al0.67Sc0.33N", "r²SCAN+rVV10": 3.23, "r²SCAN": 3.26, "PBEsol": 2.82, "LDA": 2.78, "HSE06": 4.08}], "agreement": {"margin": 0.03, "all methods": {"on_each_member's_sign": {"agree": 4, "disagree": 0}, "on_each_pair's_order": {"agree": 6, "disagree": 0}}, "r²SCAN against r²SCAN+rVV10": {"on_each_member's_sign": {"agree": 4, "disagree": 0}, "on_each_pair's_order": {"agree": 6, "disagree": 0}, "mean_difference": 0.025, "mean_absolute_difference_as_percent_of_the_mean_size": 0.8, "mean_absolute_difference_in_changes_between_members_as_percent_of_their_mean_size": 1.2}, "PBEsol against r²SCAN+rVV10": {"on_each_member's_sign": {"agree": 4, "disagree": 0}, "on_each_pair's_order": {"agree": 6, "disagree": 0}, "mean_difference": -0.485, "mean_absolute_difference_as_percent_of_the_mean_size": 15.0, "mean_absolute_difference_in_changes_between_members_as_percent_of_their_mean_size": 13.5}, "LDA against r²SCAN+rVV10": {"on_each_member's_sign": {"agree": 4, "disagree": 0}, "on_each_pair's_order": {"agree": 6, "disagree": 0}, "mean_difference": -0.405, "mean_absolute_difference_as_percent_of_the_mean_size": 12.5, "mean_absolute_difference_in_changes_between_members_as_percent_of_their_mean_size": 11.9}, "HSE06 against r²SCAN+rVV10": {"on_each_member's_sign": {"agree": 4, "disagree": 0}, "on_each_pair's_order": {"agree": 6, "disagree": 0}, "mean_difference": 0.837, "mean_absolute_difference_as_percent_of_the_mean_size": 25.8, "mean_absolute_difference_in_changes_between_members_as_percent_of_their_mean_size": 8.4}}}, {"quantity": "the barrier to uniform reversal by the layered hexagonal structure, in meV per formula unit", "methods_and_checks": ["DFT, from structures that the learned potential PET-MAD proposed. Each semilocal functional has its own relaxations, and any other method is a single point on those of r²SCAN+rVV10. A film is a bulk cell, strained from its own composition's stress-free wurtzite phase. A barrier is its top over the starting state, so it leaves out the larger climb from any lower structure on the way. Barriers have no measured values. The nearest checks against measurements follow, for r²SCAN+rVV10. The steepest slope of a uniform reversal's energy against its polarisation, in stress-free cells, against alloy films' coercive fields: 4.0 times as large on 9 values (mark 50%). This missed our marks. In clamped AlScN it's 6 times. Films switch by nuclei and moving walls. That slope's relative changes, against those of coercive fields: the changes are 39% off; 12 of 14 go the right way. This met our marks."], "members": [{"member": "AlN", "r²SCAN+rVV10": 535.0, "r²SCAN": 532.2, "PBEsol": 494.2, "LDA": 509.9, "HSE06": 524.9}, {"member": "GaN", "r²SCAN+rVV10": 528.7, "r²SCAN": 505.9, "PBEsol": 498.4, "LDA": 527.3, "HSE06": 514.3}, {"member": "Al0.75Sc0.25N", "r²SCAN+rVV10": 356.4, "r²SCAN": 367.5, "PBEsol": 303.8, "LDA": 298.8, "HSE06": 355.3}, {"member": "Al0.67Sc0.33N", "r²SCAN+rVV10": 276.5, "r²SCAN": 294.8, "PBEsol": 224.3, "LDA": 211.8, "HSE06": 279.7}], "agreement": {"margin": 2.0, "all methods": {"on_each_member's_sign": {"agree": 4, "disagree": 0}, "on_each_pair's_order": {"agree": 5, "disagree": 1}}, "r²SCAN against r²SCAN+rVV10": {"on_each_member's_sign": {"agree": 4, "disagree": 0}, "on_each_pair's_order": {"agree": 6, "disagree": 0}, "mean_difference": 0.95, "mean_absolute_difference_as_percent_of_the_mean_size": 3.2, "mean_absolute_difference_in_changes_between_members_as_percent_of_their_mean_size": 14.5}, "PBEsol against r²SCAN+rVV10": {"on_each_member's_sign": {"agree": 4, "disagree": 0}, "on_each_pair's_order": {"agree": 5, "disagree": 1}, "mean_difference": -44.0, "mean_absolute_difference_as_percent_of_the_mean_size": 10.4, "mean_absolute_difference_in_changes_between_members_as_percent_of_their_mean_size": 8.3}, "LDA against r²SCAN+rVV10": {"on_each_member's_sign": {"agree": 4, "disagree": 0}, "on_each_pair's_order": {"agree": 5, "disagree": 1}, "mean_difference": -37.2, "mean_absolute_difference_as_percent_of_the_mean_size": 8.8, "mean_absolute_difference_in_changes_between_members_as_percent_of_their_mean_size": 23.5}, "HSE06 against r²SCAN+rVV10": {"on_each_member's_sign": {"agree": 4, "disagree": 0}, "on_each_pair's_order": {"agree": 6, "disagree": 0}, "mean_difference": -5.6, "mean_absolute_difference_as_percent_of_the_mean_size": 1.7, "mean_absolute_difference_in_changes_between_members_as_percent_of_their_mean_size": 6.5}}}, {"quantity": "the barrier on the lowest free path found, in meV per formula unit", "methods_and_checks": ["DFT, from structures that the learned potential PET-MAD proposed. Each semilocal functional has its own relaxations, and any other method is a single point on those of r²SCAN+rVV10. A film is a bulk cell, strained from its own composition's stress-free wurtzite phase. A barrier is its top over the starting state, so it leaves out the larger climb from any lower structure on the way. On a free path the rows of atoms needn't reverse in step, so its barrier depends on the cell's size. The main method is r²SCAN+rVV10. The other methods have only the saddle that is highest in the main one. Barriers have no measured values. The nearest checks against measurements follow, for r²SCAN+rVV10. The steepest slope of a uniform reversal's energy against its polarisation, in stress-free cells, against alloy films' coercive fields: 4.0 times as large on 9 values (mark 50%). This missed our marks. In clamped AlScN it's 6 times. Films switch by nuclei and moving walls. That slope's relative changes, against those of coercive fields: the changes are 39% off; 12 of 14 go the right way. This met our marks."], "members": [{"member": "AlN", "r²SCAN+rVV10": 64.7, "r²SCAN": 60.5, "PBEsol": 64.2, "LDA": 67.5, "HSE06": 60.4}, {"member": "GaN", "r²SCAN+rVV10": 97.0, "r²SCAN": 90.7, "PBEsol": 91.3, "LDA": 98.1, "HSE06": 88.0}, {"member": "Al0.75Sc0.25N", "r²SCAN+rVV10": 50.2, "r²SCAN": 47.8, "PBEsol": 46.9, "LDA": 49.0, "HSE06": 46.1}, {"member": "Al0.67Sc0.33N", "r²SCAN+rVV10": 55.1, "r²SCAN": 53.0, "PBEsol": 51.8, "LDA": 53.3, "HSE06": 51.3}], "agreement": {"margin": 2.0, "all methods": {"on_each_member's_sign": {"agree": 4, "disagree": 0}, "on_each_pair's_order": {"agree": 6, "disagree": 0}}, "r²SCAN against r²SCAN+rVV10": {"on_each_member's_sign": {"agree": 4, "disagree": 0}, "on_each_pair's_order": {"agree": 6, "disagree": 0}, "mean_difference": -3.75, "mean_absolute_difference_as_percent_of_the_mean_size": 5.6, "mean_absolute_difference_in_changes_between_members_as_percent_of_their_mean_size": 9.6}, "PBEsol against r²SCAN+rVV10": {"on_each_member's_sign": {"agree": 4, "disagree": 0}, "on_each_pair's_order": {"agree": 6, "disagree": 0}, "mean_difference": -3.2, "mean_absolute_difference_as_percent_of_the_mean_size": 4.8, "mean_absolute_difference_in_changes_between_members_as_percent_of_their_mean_size": 10.4}, "LDA against r²SCAN+rVV10": {"on_each_member's_sign": {"agree": 4, "disagree": 0}, "on_each_pair's_order": {"agree": 6, "disagree": 0}, "mean_difference": 0.225, "mean_absolute_difference_as_percent_of_the_mean_size": 2.6, "mean_absolute_difference_in_changes_between_members_as_percent_of_their_mean_size": 10.7}, "HSE06 against r²SCAN+rVV10": {"on_each_member's_sign": {"agree": 4, "disagree": 0}, "on_each_pair's_order": {"agree": 6, "disagree": 0}, "mean_difference": -5.3, "mean_absolute_difference_as_percent_of_the_mean_size": 7.9, "mean_absolute_difference_in_changes_between_members_as_percent_of_their_mean_size": 10.5}}}, {"quantity": "the polarisation that reverses by the layered hexagonal structure, in μC/cm²", "methods_and_checks": ["DFT, from structures that the learned potential PET-MAD proposed. Each semilocal functional has its own relaxations, and any other method is a single point on those of r²SCAN+rVV10. A film is a bulk cell, strained from its own composition's stress-free wurtzite phase. The nearest checks against measurements follow, for r²SCAN+rVV10. The polarisation, against the remanent one of AlScN, AlBN, AlYN, AlGdN, GaScN and ZnMgO films: 7% off on 15 values (mark 10%); the changes are 37% off; 6 of 6 go the right way. This met our marks."], "members": [{"member": "AlN", "r²SCAN+rVV10": 131.0, "r²SCAN": 130.7, "PBEsol": 130.2, "LDA": 132.3}, {"member": "GaN", "r²SCAN+rVV10": 130.3, "r²SCAN": 129.5, "PBEsol": 130.0, "LDA": 132.7}, {"member": "Al0.75Sc0.25N", "r²SCAN+rVV10": 112.9, "r²SCAN": 113.3, "PBEsol": 111.4, "LDA": 112.2}, {"member": "Al0.67Sc0.33N", "r²SCAN+rVV10": 104.4, "r²SCAN": 105.5, "PBEsol": 101.9, "LDA": 101.3}], "agreement": {"margin": 0.3, "all methods": {"on_each_member's_sign": {"agree": 4, "disagree": 0}, "on_each_pair's_order": {"agree": 5, "disagree": 1}}, "r²SCAN against r²SCAN+rVV10": {"on_each_member's_sign": {"agree": 4, "disagree": 0}, "on_each_pair's_order": {"agree": 6, "disagree": 0}, "mean_difference": 0.1, "mean_absolute_difference_as_percent_of_the_mean_size": 0.5, "mean_absolute_difference_in_changes_between_members_as_percent_of_their_mean_size": 6.6}, "PBEsol against r²SCAN+rVV10": {"on_each_member's_sign": {"agree": 4, "disagree": 0}, "on_each_pair's_order": {"agree": 5, "disagree": 0, "too_close_to_tell": 1}, "mean_difference": -1.28, "mean_absolute_difference_as_percent_of_the_mean_size": 1.1, "mean_absolute_difference_in_changes_between_members_as_percent_of_their_mean_size": 7.5}, "LDA against r²SCAN+rVV10": {"on_each_member's_sign": {"agree": 4, "disagree": 0}, "on_each_pair's_order": {"agree": 5, "disagree": 1}, "mean_difference": -0.025, "mean_absolute_difference_as_percent_of_the_mean_size": 1.6, "mean_absolute_difference_in_changes_between_members_as_percent_of_their_mean_size": 19.0}}}]}